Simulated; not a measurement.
{"formula": "EuAuSb", "space_group": "P6_3/mmc", "property": "magnetic ordering temperature, exchange couplings and magnons", "method": {"name": "r²SCAN+U (U = 5.4 eV on Eu) linear response, with a classical Monte Carlo", "program": "The DFT code and UppASD 6.0.2"}, "notes": ["These values belong to the calculated collinear order, which may well not be the real one, and another order would have others.", "The spins are turned slightly, with all the electrons free to relax, and the energy is mapped on E = −Σ J e·e over pairs of unit vectors, so a positive J favours parallel spins.", "The model leaves out anisotropy, which can hold a collinear order against a small gain.", "The Curie–Weiss temperature is much rougher than an ordering temperature, and can have the wrong sign where couplings compete.", "A coupling's neighbours are the number of such pairs that an atom of its first site has, on average.", "The values leave out spin–orbit coupling.", "The remaining notes are on the crystal's structure and ground state.", "r²SCAN can make the volume of a compound of divalent Eu 5% too small."], "caution": "Some of these results are doubtful; see the notes after them.", "structure": {"cell": {"a": 4.681, "c": 8.296}, "sites": [["Eu", "2a", 0, 0, 0], ["Au", "2c", "1/3", "2/3", 0.25], ["Sb", "2d", "1/3", "2/3", 0.75]], "relaxed_in": "r²SCAN+rVV10", "starting_structure": "a measured one from the Crystallography Open Database"}, "values": {"curie_temperature_K": null, "mean_field_temperature_K": null, "curie_weiss_temperature_K": -12, "model_keeps_the_order": false, "magnon_bandwidth_meV": null, "mean_spins_with_what_they_induce_μB": {"Eu": 7.0}, "chief_couplings": [{"pair": "Eu–Eu", "distance_Å": 4.15, "neighbours": 2, "J_meV": 0.1}, {"pair": "Eu–Eu", "distance_Å": 4.68, "neighbours": 6, "J_meV": -0.01}, {"pair": "Eu–Eu", "distance_Å": 6.25, "neighbours": 12, "J_meV": -0.18}, {"pair": "Eu–Eu", "distance_Å": 8.11, "neighbours": 6, "J_meV": -0.2}, {"pair": "Eu–Eu", "distance_Å": 9.11, "neighbours": 12, "J_meV": 0.07}, {"pair": "Eu–Eu", "distance_Å": 11.6, "neighbours": 6, "J_meV": -0.06}, {"pair": "Eu–Eu", "distance_Å": 11.6, "neighbours": 6, "J_meV": 0.0}]}, "measured": ["The measured magnetic order is antiferromagnetic, in an incommensurate helix of ferromagnetic layers, at 1.6 K, by neutron diffraction, on a single crystal (Sears et al., arXiv:2505.00081, 2025).", "The measured Néel temperature is 3.9 K, from resistivity and heat capacity, on single crystals (Sears et al., arXiv:2505.00081, 2025).", "The measured Weiss temperature is −3.9 K, along c, from the magnetic susceptibility, on a single crystal (Sears et al., arXiv:2505.00081, 2025).", "The measured Weiss temperature is −1.5 K, in the basal plane, from the magnetic susceptibility, on a single crystal (Sears et al., arXiv:2505.00081, 2025).", "A real order can be non-collinear, or repeat over a longer distance than any of the few arrangements that are calculated.", "A measured Weiss temperature is the intercept of a fit, and depends on the range that is fitted and on the crystal field as well as on the exchange.", "Measured: Curie-Weiss temperature -1.5 K (in the basal plane, from the magnetic susceptibility, on a single crystal).", "Measured: Curie-Weiss temperature -3.9 K (along c, from the magnetic susceptibility, on a single crystal)."], "ground_state": {"method": "r²SCAN+rVV10", "program": "dft", "energy_above_hull_meV_per_atom": 0, "magnetic_order": "ferromagnetic"}, "notes_on_the_results": {"notes": ["Europium's couplings are weak, so they can be sensitive to the PAW data, to the U, and to the orbitals on which that acts, which here are orthogonalised pseudo-atomic ones.", "In this calculation it is a metal.", "All of one atom's couplings add up to: Eu −3.11 meV. The model fades them out between 12 and 24 Å, and each sum is of the faded ones, though the chief couplings are given whole.", "Cooled in UppASD, the model ends in another collinear order, 2.3 meV per spin below this order. In that state the Eu–Eu pairs at 6.25 Å that are parallel in this order have a mean cosine of −0.33, and the Eu–Eu pairs at 8.11 Å that are parallel in this order have a mean cosine of −0.33.", "In a classical Monte Carlo (UppASD) the cooled state orders at 3.9 K, against 5.6 K in mean field. Since that state isn't the collinear order that was calculated, neither of its temperatures is given as a value. Couplings from small turns may not hold so far from the calculated order, so they suggest only that turning some spins would lower it.", "The response is on a k-mesh of 726 points, with a smearing of 0.1 eV.", "A metal's distant couplings converge slowly. In our test on 142 metals of up to 16 atoms, by the force theorem, a k-mesh 1.5 times as fine, with the couplings faded out by 36 Å, changed the mean-field temperature by a median 1%. It changed those stiffnesses and magnon speeds that we would give as values by a median 3%, and one in ten by over 14%, and it reversed the order's stability against small turns in 9 of the metals.", "The remaining notes are on the crystal's structure and ground state.", "r²SCAN puts europium's filled 4f states too high, which often closes a gap, and then makes its magnetic order unreliable. In that functional the crystal's electrons nearly fill whole bands, so the real one may well be a semiconductor.", "r²SCAN+rVV10 can choose the wrong magnetic order in a metal."]}, "run_times": {"this_property": ["r²SCAN+U single point (6 atoms, 144 k-points, spin-polarised, light settings): 15 s on 4 vCPUs (AMD EPYC).", "r²SCAN+U single point with exchange couplings (6 atoms, 726 k-points, spin-polarised): 9.7 min on 16 vCPUs (Intel Xeon).", "UppASD, classical Heisenberg Monte Carlo temperature scan with the model's ground state (2 spins and 736 couplings per cell, supercells of some thousands of spins): 5.5 min on 2 vCPUs (AMD EPYC).", "Together these used 2.8 vCPU-hours."]}}